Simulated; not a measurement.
{"formula": "CoSi3P3", "space_group": "P2_1", "property": "Seebeck coefficient against doping and temperature", "of": {"carriers": "holes"}, "method": {"name": "Boltzmann equation at a constant relaxation time, on HSE06's bands with spin–orbit coupling, as our own script fitted them to its levels and r²SCAN's", "program": "The DFT code and BoltzTraP2 26.3.1", "known_error": "In our only tests with gaps over 1 eV in r²SCAN, on three oxides and TiCoSb, whose gaps reach 2.2 eV, it fell short of all 14 measured coefficients, typically by a third."}, "notes": ["BoltzTraP2 interpolated the bands from 513 k-points that symmetry leaves distinct, and misses further points near the edges by about 5 meV.", "Each mass is that of one parabolic band with as many holes and the same conductivity or Seebeck coefficient.", "The values without an axis are for grains of all orientations side by side. In so low a symmetry the axes are the conductivity's principal ones, which are found anew at each doping and temperature.", "While one sign of carrier conducts, the coefficient depends on how the relaxation time changes with energy, and not on its length. The second set of values has scattering in proportion to the density of states, which in doped crystals missed measurements by more, nearly always falling short, and sometimes had the wrong sign.", "The highest power factor is sought among the dopings of 10¹⁷ to 10²¹ per cm³ that give the coefficient the carriers' own sign, and leave the Fermi level within 0.5 eV of the gap.", "Doping only moves the Fermi level in the static crystal's bands, which is crude at 10²¹ per cm³. Phonon drag and polarons are left out, and whether the crystal can be so doped or so heated isn't calculated.", "The remaining notes are on the crystal's structure and ground state.", "The gap in r²SCAN is typically 20 to 30% too narrow, by our tests."], "caution": "Some of these results are doubtful; see the notes after them.", "structure": {"cell": {"a": 5.903, "b": 5.712, "c": 12.747, "beta": 90.1}, "sites": [["Co", "2a", 0.0078, 0, 0.3784], ["Co", "2a", 0.4811, 0.0689, 0.8852], ["Si", "2a", 0.0634, 0.5364, 0.9276], ["Si", "2a", 0.0792, 0.369, 0.4542], ["Si", "2a", 0.1734, 0.5051, 0.1805], ["Si", "2a", 0.3613, 0.9503, 0.4272], ["Si", "2a", 0.3723, 0.9707, 0.7227], ["Si", "2a", 0.473, 0.9375, 0.1717], ["P", "2a", 0.0252, 0.1264, 0.6739], ["P", "2a", 0.124, 0.1423, 0.9264], ["P", "2a", 0.1315, 0.1107, 0.2196], ["P", "2a", 0.3463, 0.5778, 0.6797], ["P", "2a", 0.4134, 0.6973, 0.9506], ["P", "2a", 0.4391, 0.5527, 0.4277]], "relaxed_in": "r²SCAN", "starting_structure": "a calculated one from the Materials Project"}, "values": {"net_doping_per_cm3": [1e+18, 1e+19, 1e+20, 1e+21], "seebeck_coefficient_microvolt_per_K": {"300 K": [619, 422, 234, 74], "600 K": [702, 504, 307, 117], "900 K": [739, 540, 342, 147]}, "seebeck_coefficient_with_scattering_by_density_of_states_microvolt_per_K": {"300 K": [505, 312, 154, 52], "600 K": [639, 442, 251, 83], "900 K": [692, 494, 297, 110]}, "seebeck_coefficient_by_axis_microvolt_per_K": {"best conducting": {"300 K": [649, 451, 259, 83], "600 K": [720, 521, 323, 126], "900 K": [750, 552, 353, 154]}, "second": {"300 K": [599, 403, 217, 68], "600 K": [688, 490, 294, 109], "900 K": [727, 529, 331, 137]}, "third": {"300 K": [591, 394, 205, 42], "600 K": [670, 472, 275, 95], "900 K": [718, 520, 322, 137]}}, "conductivity_over_relaxation_time_1e18_per_ohm_m_s": {"300 K": [0.032, 0.31, 3.0, 26], "600 K": [0.026, 0.26, 2.5, 22], "900 K": [0.021, 0.21, 2.1, 18]}, "conductivity_over_relaxation_time_by_axis_1e18_per_ohm_m_s": {"best conducting": {"300 K": [0.04, 0.4, 4.1, 43], "600 K": [0.04, 0.4, 4.0, 38], "900 K": [0.035, 0.35, 3.5, 32]}, "second": {"300 K": [0.037, 0.37, 3.4, 25], "600 K": [0.027, 0.27, 2.6, 21], "900 K": [0.021, 0.21, 2.0, 17]}, "third": {"300 K": [0.017, 0.17, 1.6, 8.6], "600 K": [0.011, 0.11, 1.0, 7.2], "900 K": [0.0079, 0.079, 0.77, 5.9]}}, "undoped_seebeck_coefficient_microvolt_per_K": {"900 K": -112}, "undoped_seebeck_coefficient_with_scattering_by_density_of_states_microvolt_per_K": {"900 K": -138}, "undoped_seebeck_coefficient_by_axis_microvolt_per_K": {"best conducting": {"900 K": -91}, "second": {"900 K": -92}, "third": {"900 K": -242}}, "undoped_conductivity_over_relaxation_time_1e18_per_ohm_m_s": {"900 K": 0.00015}, "undoped_conductivity_over_relaxation_time_by_axis_1e18_per_ohm_m_s": {"best conducting": {"900 K": 0.00025}, "second": {"900 K": 0.00014}, "third": {"900 K": 6.3e-05}}, "undoped_carriers_of_each_sign_per_cm3": {"900 K": 3300000000000000.0}, "fermi_level_below_the_valence_band_top_eV": {"300 K": [-0.11, -0.05, 0.02, 0.13], "600 K": [-0.29, -0.17, -0.05, 0.11], "900 K": [-0.5, -0.32, -0.13, 0.07]}, "conductivity_mass_in_electron_masses": {"300 K": [0.89, 0.9, 0.94, 1.1], "600 K": [1.1, 1.1, 1.1, 1.3], "900 K": [1.3, 1.3, 1.3, 1.6]}, "seebeck_mass_in_electron_masses": {"300 K": [2.6, 2.7, 2.8, 2.5], "600 K": [2.5, 2.5, 2.5, 2.2], "900 K": [2.2, 2.2, 2.2, 2.0]}, "highest_power_factor_over_relaxation_time_1e10_W_per_m_K2_s": {"300 K": 20, "600 K": 36, "900 K": 42}, "doping_at_that_power_factor_per_cm3": {"300 K": 3e+20, "600 K": 5e+20, "900 K": 6e+20}, "seebeck_coefficient_at_that_power_factor_microvolt_per_K": {"300 K": 149, "600 K": 176, "900 K": 189}, "gap_of_these_bands_eV": 1.87}, "ground_state": {"method": "r²SCAN", "program": "dft", "energy_above_hull_meV_per_atom": 0, "magnetic_order": "none"}, "notes_on_the_results": {"notes": ["The bands are r²SCAN's, corrected by a fit to HSE06's own levels at 47 k-points. Near the edges the fit misses a point that is left out of it by about 16 meV, on average.", "The bands have a gap of 1.87 eV, against a gap of 1.48 eV in r²SCAN with spin–orbit coupling.", "Within 0.3 eV of their top, the valence bands have maxima at a point near k = (0.42, 0, −0.03) (2 valleys), at the zone-boundary point k = (0, 0.5, 0) (one valley, shared by 2 bands, 0.02 eV lower) and at the zone-boundary point k = (0.5, 0, 0) (one valley, 0.16 eV lower). Here k is in the reciprocal axes of the conventional cell. Near the valence band's top the fit misses one of HSE06's own levels by 102 meV, so a valley there may be only the fit's, and the holes' masses and coefficients may be well off. Valleys with a barrier of under 15 meV between them count as one.", "The undoped values hang on the gap, and the coefficient above all on the assumption that electrons and holes have the same relaxation time. At 900 K they hold only for a perfect crystal, since a real one's defects can outnumber so few carriers. At 900 K the coefficient can be tens of μV/K off, since the sums count no state over 18 kT from the Fermi level. At 300 and 600 K the gap is too wide for the sums to give them."]}, "run_times": {"this_property": ["r²SCAN+SOC single point with band energies, 14 runs (28 atoms, 24 k-points): from 24 s (bands at 4 k-points) to 2.1 min (bands at 79 k-points) on 16 vCPUs (AMD EPYC), summing to 18 min.", "Gaussian-process model of a hybrid's correction to the bands, 4 runs: 5 to 10 s each on 4 vCPUs, summing to 32 s.", "HSE06+SOC single point with band energies, 4 runs (28 atoms, 8 k-points, light settings): from 2.3 min (bands at 9 k-points) to 3.4 min (bands at 12 k-points) on 32 vCPUs (AMD EPYC), summing to 11 min.", "BoltzTraP2, band interpolation and Boltzmann transport (28 atoms, 44 bands, 513 irreducible k-points): 36 s on 4 vCPUs (AMD EPYC).", "BoltzTraP2, band interpolation and search for valleys (28 atoms, 44 bands, 513 irreducible k-points): 17 s on 4 vCPUs (AMD EPYC).", "Together these used 11 vCPU-hours."]}}